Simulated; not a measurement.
{"material": "amorphous SiO₂/largely crystalline HfO₂ with an oxide layer of 50% Rb and 50% Tb", "family": "dipole layers between amorphous silica and largely crystalline hafnia", "design": {"dopant": "Rb", "codopant": "Tb", "share": 50}, "added_cations_1e14_per_cm2": {"Rb": 3.63, "Tb": 3.63}, "method": "Learned potentials made this structure. NEP89 quenched the two films, and PET-MAD relaxed them, and then, with every mass set to 25 u, melted the middle of the stack at 5000 K, held it at 3200 K for 4.5 ps, cooled it to 1400 K in 9 ps and then to 100 K, and relaxed it. r²SCAN in our DFT code at 500 eV (PAW, Γ point, dipole correction) then relaxed it for up to 12 steps, towards 0.12 eV/Å. Atoms tagged 0 stayed where the potentials put them, and those tagged 2 moved as one body. The undoped stacks' and crystalline oxides' values were calculated beforehand in our DFT code, with the same PAW files. A threshold shift is the vacuum step of a blank, which is the same stack with a layer of HfO₂, less this stack's. The learned potential is poor for open 4f shells, so it melted Y in place of Tb, and only the DFT relaxation tells the two apart. There Tb is trivalent, with its 4f electrons held in the core, so their levels are left out of the gap.", "check_against_measurements": "This method missed its check: for six elements, differences between mean shifts were 0.32 V off, where 0.25 was allowed and predicting no change gives 0.44. That supports a large change's direction, and not its size. The other quantities are unchecked. No measured shift was compared for Rb. No measured shift was compared for Tb.", "limits": "There is no silicon channel, gate metal or fixed charge, and the layer was put at the interface by hand. The potentials have no explicit long-range electrostatics. PET-MAD's energies favour large dipoles more than r²SCAN's do, so it probably exaggerates differences between layers. The slab's free faces can set its gap. The melt's height is fixed by an assumed volume for each oxide, which the added thickness mostly repeats.", "note": "This is one small glass. Its step scatters from glass to glass by 0.6 to 1.2 V, depending on the layer, so only the mean of many is a prediction. A state's shares are as our DFT code divides it among the atoms, and another division would give other shares.", "caution": "Some of these results are doubtful; see the notes after them.", "zero_of_the_shifts": "The blank only adds HfO₂ to HfO₂, which should shift nothing, yet its vacuum step lies 0.26 ± 0.05 V from that of the stack with no layer, for an unknown cause. So the zero of these shifts is unsure by about that much, and those from the blank were mostly more negative than the measured ones.", "threshold_shift_of_all_cells_V": {"mean": -1.155, "standard_error": 0.095, "cells": 125, "mean_from_the_stack_with_no_layer": -0.887}, "r2SCAN": {"vacuum_step_hafnia_less_silica_eV": -1.651, "slab_gap_eV": 2.238, "highest_filled_state_shares": {"O": 0.94, "Si": 0.05, "Hf": 0.0, "Rb": 0.02, "Tb": 0.0}, "lowest_empty_state_shares": {"O": 0.44, "Si": 0.0, "Hf": 0.52, "Rb": 0.01, "Tb": 0.02}, "threshold_shift_V": 0.361, "largest_force_left_eV_per_angstrom": 0.103, "dopants": {"Rb": {"effective_coordination_number": 6.98, "oxygen_bond_angstrom": 2.961, "share_of_its_oxygens_on_Si": 0.83, "share_of_its_oxygens_on_Hf": 0.21}, "Tb": {"effective_coordination_number": 4.68, "oxygen_bond_angstrom": 2.244, "share_of_its_oxygens_on_Si": 0.31, "share_of_its_oxygens_on_Hf": 0.69}}, "Si_O_Si_bridges": 44, "oxygens_on_one_Si": 8, "O_O_bonds": 0}, "structure_from_the_learned_potentials": {"cell_angstrom": [10.5, 10.5, 30.0], "elements": "O Si O Si O O O Si Si Si Si O O O O O O O Si O O O O O O O O Si Si O O O Si Si Si Si O O O O O Si O Si Si O O Si O O O Si Si Si O O Si O O O O O O O O O O Si Si O O Si O O O Hf Hf O O O O Hf Hf O O Hf O O O Hf Hf O Hf O O O O O O Hf Hf Hf O Hf Hf O O O O O O O O O Hf Hf Hf O O O O Hf Hf O O O Hf O O Hf O Hf Hf O Hf O O O O Hf O O O O O Rb Tb O Rb O Tb Rb Rb O O Tb O O O Tb", "tags": "0001110010001000011100110010001011000011000011100001111111001111101111101221112211222212211111211122221112111111111222212222221111212121221222221111111111111111", "positions_angstrom": [[5.39, 8.342, 6.087], [2.246, 3.444, 6.171], [2.34, 6.485, 8.155], [2.174, 8.649, 11.92], [9.307, 5.269, 11.373], [6.313, 8.907, 13.179], [1.194, 2.421, 5.454], [0.856, 8.887, 6.67], [8.815, 4.284, 12.597], [4.861, 2.137, 6.786], [2.404, 6.354, 6.526], [0.125, 1.775, 7.779], [9.969, 9.989, 10.471], [1.341, 10.381, 6.232], [5.27, 7.155, 8.403], [6.27, 3.005, 6.798], [5.158, 4.375, 8.646], [3.671, 3.471, 10.734], [0.738, 3.026, 12.434], [5.134, 6.63, 12.889], [3.773, 2.955, 5.879], [7.704, 4.504, 8.681], [10.481, 1.706, 11.869], [3.265, 4.936, 13.073], [3.962, 6.274, 6.157], [1.108, 8.76, 8.267], [2.422, 8.026, 10.408], [6.443, 4.4, 7.65], [5.823, 9.786, 6.701], [7.312, 9.922, 6.112], [7.705, 0.607, 10.627], [1.628, 7.661, 5.931], [4.158, 5.933, 14.003], [7.075, 1.852, 11.423], [0.986, 2.712, 8.759], [5.941, 8.342, 9.258], [6.418, 5.698, 6.658], [5.719, 9.681, 8.33], [1.758, 10.229, 11.666], [1.163, 7.922, 12.873], [4.353, 1.982, 8.337], [0.433, 1.247, 6.275], [5.031, 0.62, 6.227], [8.786, 10.09, 6.665], [0.651, 0.578, 10.892], [5.314, 8.181, 10.732], [3.669, 8.83, 12.593], [1.553, 7.498, 9.169], [9.752, 8.802, 6.402], [9.444, 0.815, 5.813], [1.853, 4.984, 5.836], [3.471, 3.471, 12.379], [0.142, 5.087, 10.474], [5.146, 8.21, 12.366], [10.103, 3.661, 13.425], [2.202, 2.581, 12.942], [5.716, 1.88, 14.012], [5.941, 2.443, 10.439], [0.121, 3.906, 9.406], [8.699, 10.322, 8.28], [7.578, 8.552, 9.74], [8.019, 5.256, 13.545], [4.838, 5.075, 15.241], [0.405, 6.546, 9.849], [1.434, 1.571, 9.845], [2.088, 3.343, 7.77], [1.151, 4.351, 11.545], [8.46, 9.967, 9.791], [4.735, 3.047, 9.529], [8.001, 3.12, 11.83], [6.665, 1.231, 12.867], [5.295, 6.881, 6.801], [4.324, 7.687, 19.187], [7.754, 0.604, 24.542], [7.425, 9.354, 22.729], [5.158, 5.972, 20.263], [4.521, 9.597, 18.56], [0.94, 7.587, 20.859], [10.194, 0.609, 24.492], [4.897, 9.36, 22.533], [4.943, 0.778, 14.925], [2.103, 0.937, 18.966], [1.063, 4.104, 23.018], [2.502, 4.103, 24.544], [4.944, 7.609, 24.491], [8.899, 5.854, 24.118], [2.847, 3.572, 17.02], [7.753, 4.104, 24.546], [2.176, 2.354, 22.73], [10.116, 2.333, 20.392], [4.585, 6.725, 16.734], [5.846, 2.369, 18.497], [7.229, 4.038, 18.751], [4.743, 2.811, 13.08], [2.503, 0.603, 24.544], [8.078, 4.252, 17.064], [6.342, 2.852, 15.142], [0.98, 0.734, 20.845], [7.426, 2.355, 22.731], [3.648, 5.853, 24.119], [3.649, 9.352, 24.118], [6.313, 4.106, 23.019], [0.407, 4.139, 20.871], [9.903, 6.042, 20.42], [0.046, 9.443, 20.173], [2.175, 9.354, 22.73], [5.882, 4.057, 20.737], [6.33, 7.565, 20.916], [0.827, 2.59, 18.764], [0.056, 0.067, 18.425], [8.883, 0.142, 20.352], [8.515, 2.532, 19.289], [6.542, 9.733, 18.689], [4.538, 8.77, 16.726], [4.989, 2.086, 20.37], [1.062, 0.604, 23.018], [8.899, 2.355, 24.12], [10.194, 4.109, 24.488], [10.148, 2.361, 22.534], [8.211, 5.305, 19.905], [7.754, 7.604, 24.543], [1.063, 7.604, 23.016], [8.899, 9.354, 24.118], [2.503, 7.603, 24.542], [10.147, 9.363, 22.532], [10.147, 5.863, 22.533], [7.342, 9.314, 20.482], [3.196, 5.522, 20.091], [9.017, 8.058, 20.046], [2.14, 4.216, 18.69], [2.176, 5.853, 22.729], [2.292, 7.192, 19.248], [6.313, 7.604, 23.018], [6.315, 0.605, 20.96], [6.312, 0.604, 23.017], [5.604, 5.438, 18.315], [7.426, 5.853, 22.732], [10.194, 7.609, 24.489], [2.728, 6.248, 17.539], [3.648, 2.353, 24.12], [4.898, 2.36, 22.535], [4.943, 4.108, 24.491], [4.944, 0.606, 24.49], [4.897, 5.863, 22.534], [3.456, 7.037, 14.938], [8.99, 7.977, 12.552], [6.301, 9.292, 15.338], [6.442, 7.098, 15.936], [1.0, 5.746, 15.157], [3.866, 0.375, 20.016], [8.419, 0.64, 17.962], [2.397, 9.728, 15.038], [6.567, 5.509, 10.766], [2.055, 9.207, 19.067], [0.665, 5.846, 18.878], [4.563, 2.378, 16.653], [3.435, 0.624, 17.482], [7.894, 10.369, 16.137], [3.188, 2.739, 19.663], [7.047, 5.011, 15.408]]}, "structure_after_r2SCAN": {"cell_angstrom": [10.5, 10.5, 30.0], "elements": "O Si O Si O O O Si Si Si Si O O O O O O O Si O O O O O O O O Si Si O O O Si Si Si Si O O O O O Si O Si Si O O Si O O O Si Si Si O O Si O O O O O O O O O O Si Si O O Si O O O Hf Hf O O O O Hf Hf O O Hf O O O Hf Hf O Hf O O O O O O Hf Hf Hf O Hf Hf O O O O O O O O O Hf Hf Hf O O O O Hf Hf O O O Hf O O Hf O Hf Hf O Hf O O O O Hf O O O O O Rb Tb O Rb O Tb Rb Rb O O Tb O O O Tb", "tags": "0001110010001000011100110010001011000011000011100001111111001111101111101221112211222212211111211122221112111111111222212222221111212121221222221111111111111111", "positions_angstrom": [[5.39, 8.342, 6.087], [2.246, 3.444, 6.171], [2.34, 6.485, 8.155], [2.139, 8.664, 11.89], [9.286, 5.273, 11.347], [6.266, 9.018, 13.084], [1.194, 2.421, 5.454], [0.856, 8.887, 6.67], [8.797, 4.328, 12.599], [4.861, 2.137, 6.786], [2.404, 6.354, 6.526], [0.125, 1.775, 7.779], [9.935, 10.066, 10.485], [1.341, 10.381, 6.232], [5.27, 7.155, 8.403], [6.27, 3.005, 6.798], [5.158, 4.375, 8.646], [3.591, 3.551, 10.654], [0.738, 3.084, 12.457], [5.109, 6.69, 12.998], [3.773, 2.955, 5.879], [7.704, 4.504, 8.681], [10.524, 1.729, 11.929], [3.087, 5.162, 12.929], [3.962, 6.274, 6.157], [1.108, 8.76, 8.267], [2.425, 8.028, 10.4], [6.443, 4.4, 7.65], [5.823, 9.786, 6.701], [7.312, 9.922, 6.112], [7.658, 0.65, 10.666], [1.628, 7.661, 5.931], [3.909, 6.101, 13.969], [7.012, 1.904, 11.447], [0.986, 2.712, 8.759], [5.941, 8.342, 9.258], [6.418, 5.698, 6.658], [5.719, 9.681, 8.33], [1.75, 10.25, 11.652], [1.083, 7.963, 12.806], [4.353, 1.982, 8.337], [0.433, 1.247, 6.275], [5.031, 0.62, 6.227], [8.786, 10.09, 6.665], [0.643, 0.613, 10.901], [5.294, 8.116, 10.721], [3.637, 8.854, 12.553], [1.553, 7.498, 9.169], [9.752, 8.802, 6.402], [9.444, 0.815, 5.813], [1.853, 4.984, 5.836], [3.395, 3.688, 12.286], [0.114, 5.102, 10.447], [5.114, 8.232, 12.342], [10.087, 3.711, 13.429], [2.234, 2.71, 12.963], [5.607, 2.234, 13.97], [5.877, 2.478, 10.462], [0.121, 3.906, 9.406], [8.699, 10.322, 8.28], [7.557, 8.602, 9.775], [8.036, 5.36, 13.512], [4.471, 5.242, 15.267], [0.387, 6.562, 9.835], [1.433, 1.591, 9.858], [2.088, 3.343, 7.77], [1.131, 4.375, 11.525], [8.427, 10.028, 9.8], [4.701, 3.07, 9.512], [7.978, 3.144, 11.867], [6.502, 1.38, 12.904], [5.295, 6.881, 6.801], [3.814, 8.286, 18.97], [7.211, 1.245, 24.333], [6.883, 9.995, 22.519], [4.623, 6.602, 20.106], [3.998, 10.192, 18.296], [0.447, 8.226, 20.638], [9.652, 1.25, 24.282], [4.354, 10.001, 22.323], [4.658, 1.236, 14.827], [1.604, 1.565, 18.703], [0.52, 4.745, 22.808], [1.96, 4.744, 24.335], [4.401, 8.249, 24.281], [8.357, 6.495, 23.908], [2.3, 4.104, 16.842], [7.211, 4.745, 24.337], [1.634, 2.995, 22.52], [9.611, 2.97, 20.184], [4.173, 7.222, 16.63], [5.324, 3.034, 18.29], [6.745, 4.676, 18.615], [4.778, 3.247, 12.976], [1.961, 1.244, 24.334], [7.658, 4.947, 16.97], [6.255, 3.191, 15.09], [0.472, 1.36, 20.621], [6.883, 2.996, 22.521], [3.105, 6.494, 23.909], [3.106, 9.993, 23.908], [5.77, 4.746, 22.809], [-0.089, 4.776, 20.665], [9.403, 6.684, 20.211], [-0.451, 10.073, 19.941], [1.633, 9.995, 22.52], [5.361, 4.684, 20.56], [5.796, 8.218, 20.708], [0.297, 3.214, 18.553], [-0.426, 0.684, 18.199], [8.378, 0.757, 20.099], [7.996, 3.155, 19.117], [6.02, 10.359, 18.468], [4.101, 9.259, 16.503], [4.47, 2.711, 20.153], [0.52, 1.245, 22.809], [8.357, 2.995, 23.91], [9.652, 4.75, 24.278], [9.606, 3.002, 22.324], [7.695, 5.942, 19.784], [7.212, 8.245, 24.334], [0.521, 8.245, 22.806], [8.356, 9.995, 23.909], [1.961, 8.243, 24.332], [9.605, 10.004, 22.322], [9.604, 6.504, 22.323], [6.829, 9.951, 20.263], [2.67, 6.157, 19.913], [8.515, 8.686, 19.85], [1.626, 4.826, 18.498], [1.633, 6.494, 22.52], [1.783, 7.8, 19.016], [5.77, 8.245, 22.808], [5.801, 1.242, 20.749], [5.77, 1.244, 22.808], [5.101, 6.028, 18.19], [6.883, 6.494, 22.522], [9.652, 8.25, 24.279], [2.252, 6.791, 17.349], [3.106, 2.994, 23.91], [4.356, 3.001, 22.326], [4.401, 4.749, 24.281], [4.402, 1.246, 24.28], [4.354, 6.504, 22.324], [3.171, 7.262, 14.78], [8.917, 8.021, 12.469], [5.961, 9.703, 15.164], [5.997, 7.507, 15.784], [0.662, 6.067, 15.02], [3.38, 0.996, 19.74], [7.947, 1.241, 17.722], [2.107, 10.279, 14.736], [6.53, 5.486, 10.753], [1.578, 9.825, 18.812], [0.155, 6.468, 18.662], [4.121, 3.03, 16.402], [2.946, 1.225, 17.218], [7.579, 10.73, 15.963], [2.66, 3.356, 19.485], [6.718, 5.459, 15.191]]}, "notes_on_the_results": {"known_limit": "Where our DFT code holds a lanthanide's 4f shell in the core, it uses pslibrary's PAW files with an added f projector. That projector was set by agreement with VASP, so a repeat in VASP isn't wholly independent. "}, "run_times": ["melt and quench of 2 cells with the learned potential PET-MAD, 64 runs (160 atoms): 2,003 to 4,885 s each on 4 vCPUs (AMD EPYC, Intel Xeon).", "r²SCAN relaxation in our DFT code, 125 runs (160 atoms): 117 to 984 s each on 16 vCPUs (AMD EPYC, Intel Xeon).", "HSE06 single point in our DFT code, 4 runs (160 atoms): 508 to 634 s each on 16 vCPUs (AMD EPYC)."]}